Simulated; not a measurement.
{"formula": "Ca(BH4)2", "space_group": "I-42d", "property": "relaxed structure and formation energy", "method": {"name": "r²SCAN", "program": "dft", "known_error": "On compounds other than oxides and halides in our tests, it missed measured formation enthalpies by 0.06 eV per atom and volumes by 1.6% on average. Its competing phases and elements may have used any of our builds. Put on one zero, their energies agreed within 0.13 meV per atom in nine of ten, but about one magnetic run in fifty ended in another state."}, "notes": ["A learned potential took the relaxation's first steps, and DFT finished it. No distortion of lower symmetry was looked for, except any that an order of spins or orbitals brings, so the crystal may be unstable against one.", "The hull is built from a list of measured and predicted phases of these elements, in the same method. Most of those were relaxed by a learned potential and then loosely by DFT, which in a few left the potential's cell as it was.", "The formation energy leaves out zero-point energy, which matters with so much hydrogen.", "A label such as H1 counts that element's sites, in the structure's order.", "The formation energy is relative to fcc Ca, α-rhombohedral B and H₂ molecules.", "The gap in r²SCAN is typically 20 to 30% too narrow, by our tests."], "values": {"formation_energy_eV_per_atom": -0.378, "energy_above_hull_meV_per_atom": 27, "cohesive_energy_eV_per_atom": 3.39, "band_gap_eV": 5.64, "gap_is_direct": true, "least_direct_gap_eV": 5.64, "density_g_per_cm3": 1.05, "volume_Å3_per_atom": 10.07, "magnetic_order": "none", "dimensions_of_bonding": 3, "is_polar": false, "nearest_neighbours_Å": {"B–H": 1.21, "Ca–H": 2.31}, "neighbours": {"Ca": "12 H (4 at 2.31, 4 at 2.43 and 4 at 2.67 Å)", "B": "4 H (2 at 1.21 and 2 at 1.22 Å)", "H1": "1 B at 1.22 Å and 2 Ca at 2.43 and 2.67 Å", "H2": "1 B at 1.21 Å and 1 Ca at 2.31 Å"}, "shortest_distances_of_other_pairs_Å": {"Ca–B": 2.89}, "lowest_mixture_of_other_formulas": [{"formula": "H2", "share_of_atoms": 0.394}, {"formula": "CaB12H12", "space_group": "C2/c", "share_of_atoms": 0.379, "formation_energy_eV_per_atom": -0.361, "structure_is_from": "the Materials Project"}, {"formula": "CaH2", "space_group": "Pnma", "share_of_atoms": 0.227, "formation_energy_eV_per_atom": -0.673, "structure_is_from": "the Materials Project"}], "energy_above_that_mixture_meV_per_atom": -88}, "measured": ["Measured on Ca(BH4)2 (phase not stated): density 1.069 g/cm³."], "structure": {"cell": {"a": 5.861, "c": 12.893}, "sites": [["Ca", "4a", 0, 0, 0], ["B", "8c", 0, 0, 0.2245], ["H", "16e", 0.1014, 0.1383, 0.8287], ["H", "16e", 0.1096, 0.1264, 0.28]], "relaxed_in": "r²SCAN", "before_relaxation": {"source": "a calculated one from the Materials Project", "space_group": "I-42d", "cell": {"a": 5.942, "c": 13.126}, "sites": [["Ca", "4a", 0, 0, 0], ["B", "8c", 0, 0, 0.2198], ["H", "16e", 0.0957, 0.1414, 0.8323], ["H", "16e", 0.1036, 0.1294, 0.2752]]}}, "notes_on_the_results": {"notes": ["Through its 12 H, Ca shares edges with 4 Ca and 6 B. Through its 4 H, B shares edges with 3 Ca.", "The crystal lies 27 meV per atom above another structure of this formula, one from the Materials Project in space group Fddd. That structure has a formation energy of −0.404 eV per atom and 9.5 Å³ per atom, and is listed with 22 atoms in its primitive cell. On its own mesh of k-points, that structure's gap is 5.4 eV in r²SCAN. The Materials Project or the COD lists a sample in that space group.", "No moments survive from a start with parallel spins.", "The band gap is direct, at Γ."]}, "run_times": {"relaxation_and_ground_state": ["The learned potential PET-MAD, first guess at the structure, which DFT may not use (22 atoms): 11 s on 4 vCPUs (AMD EPYC).", "r²SCAN single point, 2 runs (22 atoms): 9 s (200 k-points) and 12 s (75 k-points, spin-polarised) on 4 vCPUs (AMD EPYC).", "r²SCAN relaxation (22 atoms, 75 k-points, 5 steps): 7 s on 16 vCPUs (AMD EPYC).", "r²SCAN single point with band energies (22 atoms, 75 k-points, bands at 49 k-points): 7 s on 16 vCPUs (AMD EPYC).", "r²SCAN single point with band energies (22 atoms, 75 k-points, bands at 10 k-points): 7 s on 4 vCPUs (AMD EPYC).", "Together these used 6.3 vCPU-minutes."]}}